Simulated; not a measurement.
{"formula": "Ba2V(BO3)2", "space_group": "C2/m", "property": "band gap and magnetic moments under pressure", "method": {"name": "r²SCAN+U (U = 1 eV on V), from cells of slightly less and more volume with the shape and atoms relaxed, at 0 K", "program": "dft", "known_error": "In our tests of r²SCAN on nine mostly stiff crystals without moments, the gap's dE/d ln V was on average 1.0 eV from the measured one and its dE/dP 7 meV per GPa, though a soft crystal's error per GPa can be many times that, and those tests say nothing of a magnet's slopes."}, "notes": ["The remaining notes are on the crystal's structure and ground state.", "In our tests on oxides, the gap in r²SCAN with a U missed measured ones by 0.5 eV on average, and was about as often too wide as too narrow.", "r²SCAN+U can choose the wrong magnetic order, or give one to a crystal that really has none."], "caution": "Some of these results are doubtful; see the notes after them.", "values": {"gap_slope_with_pressure_meV_per_GPa": null, "gap_slope_with_log_volume_eV": null, "least_direct_gap_slope_with_log_volume_eV": null, "log_moment_slope_with_log_volume": 0.05, "hydrostatic_bulk_modulus_GPa": 82.9}, "structure": {"cell": {"a": 9.407, "b": 5.352, "c": 6.343, "beta": 118.47}, "sites": [["Ba", "4i", 0.2168, 0, 0.6785], ["V", "2a", 0, 0, 0], ["B", "4i", 0.4232, 0, 0.2323], ["O", "4i", 0.2654, 0, 0.1912], ["O", "8j", 0.0033, 0.2767, 0.2511]], "relaxed_in": "r²SCAN+U (U = 1 eV on V)", "starting_structure": "a calculated one from the Open Quantum Materials Database"}, "ground_state": {"method": "r²SCAN+U", "program": "dft", "energy_above_hull_meV_per_atom": 0, "band_gap_eV": 2.87, "magnetic_order": "antiferromagnetic"}, "notes_on_the_results": {"notes": ["With 2% less and more volume (steps of 0.02 in ln V), and the shape and atoms relaxed, in the same magnetic order, the pressure changes by +1.76 and −1.56 GPa, which is a bulk modulus of 82.9 GPa. Each 1% of volume changes a by 0.21%, b by 0.07% and c by 0.68%, and the angles too.", "The r²SCAN+U gap changes by −15 meV when squeezed and by +5 meV when stretched. Those make no single slope. The squeezed side alone gives a dE/d ln V of 0.76 eV and the stretched side 0.24, and neither counts as a result.", "The least direct gap changes by −3 meV when squeezed and by −7 meV when stretched. Those make no single slope. The squeezed side alone gives a dE/d ln V of 0.15 eV and the stretched side −0.36, and neither counts as a result.", "The integral of the spin density's size, which is 0.28 μB per atom, changes by −0.10% when squeezed and by +0.09% when stretched, so d ln m/d ln V is 0.05.", "The remaining notes are on the crystal's structure and ground state.", "The lowest calculated mixture of competing phases rests on the fitted energy of V, with which that metal's compounds are usually off by 0.1 eV for each of its atoms, and seldom by over 0.3. Alloys and other metal-rich compounds of V are left out in r²SCAN+U, and one of them might lower the mixture."]}, "run_times": {"this_property": ["r²SCAN+U relaxation in a fixed cell, 9 runs (22 atoms, 144 k-points, spin-polarised): from 29 s (4 steps) to 62 s (5 steps) on 16 vCPUs (AMD EPYC), summing to 6.9 min.", "r²SCAN+U single point with band energies, 3 runs (22 atoms, 144 k-points, bands at 85 k-points, spin-polarised): 33 to 52 s each on 16 vCPUs (AMD EPYC), summing to 2.1 min.", "Together these used 2.4 vCPU-hours."]}}